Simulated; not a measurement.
{"step": "As–H → bare As + H on a nearby anion", "site": "a dangling bond on As, backed by two Ga", "place": "0.7 Å into the GaAs from interface 1, the upper As-terminated (001) face of GaAs under Al₂O₃", "stack": "Al₂O₃ on As-terminated GaAs(001)", "series": ["the step X–H → bare X + H on a nearby anion (X is the site's own atom), at the dangling bonds in a stack of Al₂O₃ on As-terminated GaAs(001)"], "model": "The clean cell has 242 atoms and is 11.3 × 11.3 Å in the plane. It repeats 19 Å of GaAs and 12 Å of amorphous Al₂O₃, with no vacuum. The cell is a periodic stack of 19 Å of GaAs(001), at its own r²SCAN lattice in the plane, and 12 Å of amorphous Al₂O₃, of about 3.1 g/cm³. The channel's two faces have 12 As–Al and 4 As–H bonds, and 4 As–As between their own atoms. The film has just enough oxygen to close every shell. The learned potentials NEP89 and PET-MAD melted the film and cooled it over about 110 ps, with restraints that kept the faces' chosen bonds, the layers and a small dipole, and kept it from crystallising. It was chosen from several such quenches for a clean gap and a weak field in the channel, in r²SCAN. r²SCAN made and undid 24 defects in it, to let it settle, and relaxed its atoms and its period. A real interface has many local structures, and this is only one model. Its faces' As was allowed to bond to the film's metal but not to O, which sets a large dipole. Eight As atoms there are threefold. In HSE06 the film's bands, and probably its defects' levels with them, lie 1.0 eV lower against the channel than on a cation-terminated (001) face, and the barrier for electrons is 0.4 eV in place of 1.4. Measured barriers are nearer the latter.", "method": "Plane-wave PAW DFT in our DFT code, with waves that fade out about a cutoff of 510 eV and end at 561, the one k-point (¼, ¼, ¼) and 0.01 eV of Gaussian smearing. A model of springs sketched routes for this step, with its possible partners and the sides from which they meet. A learned potential followed those, and proposed 2 routes. The meta-GGA r²SCAN took a single point at each one's top, and relaxed the ends of the lowest 1, with all atoms free in a fixed lattice. It ran a climbing-image nudged elastic band of five inner images on 1 of them. The screened hybrid HSE06 then relaxed that route's ends and band again. The values in the double range-separated hybrid HISS are single points on HSE06's structures. The values in the GGA RPBE are single points on r²SCAN's structures. The periodic images of each stage's fitted dipole are removed by this study's own model of layered dielectrics. Every functional's start, top and end were solved with a search for lower electronic states. This is one step at one site of one model, and another mechanism can be lower. The energies have no vibrations, tunnelling or temperature.", "known_errors": "Against 10 measured activation energies of H₂'s reaction with dangling bonds and of the H's loss, with zero-point terms, HSE06 was 0.35 eV off on average (16% of their size). That missed our marks, but beat predicting no change between like cases. The others' mean misses were: HISS 0.36 eV (17%), r²SCAN 0.39 eV (18%). At the Si and Ge of a channel, its barriers counted from H₂ in the gas were on average 0.33 eV too low (21%), and its energies to free an H atom 0.48 eV too high (18%). Some of the measured barriers count from H₂ dissolved in the oxide, which could move that first error by 0.1 eV (6%) either way. Those are all in Si, SiGe, SiC or SiO₂, and no other material's, passivant's or step's energy was checked. In 162 cases drawn at random, a wider search from another seed found a top over 0.1 eV lower in r²SCAN for 11, by up to 1.05 eV (65% of its barrier). In 124 cases, VASP's r²SCAN barrier on the same structures differed by 0.01 eV on average (0.9%).", "notes": ["In HSE06 As101 doesn't end bare, but bonded to Al144 too."], "conventions": "The reaction energy is the end's less the start's. Each is this route's own local minimum, with the reactants or the products side by side, and their lowest form can lie well under it. Atoms keep their numbers in the clean stack, but for added ones and the site's own H, which follow those, and z runs across the layers. Each near atom is given in one periodic image, so a bond may cross the cell's edge. An IAO charge is an atom's charge in our DFT code's intrinsic atomic orbitals.", "bonds_in_HSE06": {"broken": ["As101–H243", "Al144–O170", "Al144–O188"], "formed": ["As101–Al144", "As104–Al144", "O188–H243"]}, "barrier_eV": {"HSE06": 1.47, "HISS": 1.53, "r²SCAN": 1.53, "RPBE": 1.51}, "reverse_barrier_eV": {"HSE06": 0.36, "HISS": 0.38, "r²SCAN": 0.26, "RPBE": 0.28}, "reaction_energy_eV": {"HSE06": 1.12, "HISS": 1.16, "r²SCAN": 1.27, "RPBE": 1.23}, "agreement_of_the_functionals": {"spread_of_the_barrier": "0.06 eV, or 4% of HSE06's barrier", "all_give_the_reaction_energy_one_sign": true}, "paths": {"HSE06": {"distance_along_it_angstrom": [0.0, 0.75, 1.53, 2.3, 3.13, 4.1, 4.86], "uncorrected_energy_eV": [0.0, 0.21, 0.54, 0.51, 0.74, 1.52, 1.14], "lengths_angstrom": {"As101–Al144": [2.88, 2.67, 2.45, 2.44, 2.4, 2.41, 2.44], "As101–H243": [1.55, 1.55, 1.54, 1.52, 1.51, 1.69, 2.14], "As104–Al144": [4.08, 3.81, 3.22, 2.72, 2.7, 2.66, 2.64], "Al144–O170": [1.91, 2.33, 3.02, 3.42, 3.45, 3.54, 3.59], "Al144–O188": [1.98, 2.0, 2.53, 3.16, 3.32, 3.39, 3.44], "O188–H243": [3.06, 3.06, 3.01, 3.04, 2.38, 1.36, 1.0]}}, "r²SCAN": {"distance_along_it_angstrom": [0.0, 0.68, 1.53, 2.33, 3.24, 4.04, 4.72], "uncorrected_energy_eV": [0.0, 0.13, 0.55, 0.59, 0.96, 1.57, 1.3], "lengths_angstrom": {"As101–Al144": [2.89, 2.76, 2.47, 2.44, 2.4, 2.42, 2.44], "As101–H243": [1.55, 1.55, 1.54, 1.52, 1.51, 1.7, 2.11], "As104–Al144": [4.11, 3.93, 3.32, 2.74, 2.7, 2.68, 2.66], "Al144–O170": [1.91, 2.14, 2.96, 3.41, 3.46, 3.54, 3.58], "Al144–O188": [1.98, 1.98, 2.41, 3.13, 3.34, 3.37, 3.42], "O188–H243": [3.05, 3.06, 3.0, 2.98, 2.2, 1.36, 1.01]}}}, "hydrogen's_vibrations_in_r²SCAN": {"moving_atoms_with_all_others_held": ["H243"], "harmonic_modes_per_cm": {"start": [579, 645, 1927], "top": ["885i", 831, 1174], "end": [591, 1086, 2682]}, "zero_point_energy_to_add_eV": {"barrier": {"H": -0.071, "D": -0.05}, "reverse_barrier": {"H": -0.146, "D": -0.103}, "reaction_energy": {"H": 0.075, "D": 0.053}}}, "rates": {"about": "Estimates as (kT/h) exp(−barrier/kT), with any zero-point term above, and with no entropy or tunnelling. They are for atoms that already lie as at that end, so the supply of a reactant isn't in them. A barrier under 0.15 eV has none, nor has a path with no top between its ends, or an end that is held or that lies over a dip. The isotope ratio is from the harmonic partition functions of the modes above. An error of 0.1 eV is a factor of 18 at 125 °C, and of 6 at 400 °C.", "forward at 125 °C": {"log10_per_second": {"HSE06": -4.8, "HISS": -5.5, "r²SCAN": -5.5, "RPBE": -5.3}, "spread_in_decades": 0.7, "rate_over_that_with_D_for_every_moving_H": 2.1}, "forward at 400 °C": {"log10_per_second": {"HSE06": 2.7, "HISS": 2.2, "r²SCAN": 2.2, "RPBE": 2.4}, "spread_in_decades": 0.5, "rate_over_that_with_D_for_every_moving_H": 1.7}, "reverse at 125 °C": {"log10_per_second": {"HSE06": 10.2, "HISS": 10.0}, "spread_in_decades": 0.2, "rate_over_that_with_D_for_every_moving_H": 3.7}, "reverse at 400 °C": {"log10_per_second": {"HSE06": 11.5, "HISS": 11.4}, "spread_in_decades": 0.1, "rate_over_that_with_D_for_every_moving_H": 2.2}}, "electrons_in_HSE06": {"gap of GaAs, eV": 1.25, "start": {"iao_charges": {"H243": -0.06, "As101": -0.08, "O188": -0.87}}, "top": {"iao_charges": {"H243": 0.2, "As101": -0.3, "O188": -0.87}}, "end": {"iao_charges": {"H243": 0.35, "As101": -0.41, "O188": -0.79}}}, "ends_in_HSE06": {"start": [{"atom": "H243", "bonds_angstrom": {"As101": 1.553}}, {"atom": "As101", "bonds_angstrom": {"H243": 1.553, "Ga93": 2.469, "Ga94": 2.524}, "bond_angles_degrees": [91.6, 95.4, 102.7]}, {"atom": "O188", "bonds_angstrom": {"Al134": 1.801, "Al242": 1.831, "Al144": 1.983}, "bond_angles_degrees": [115.5, 120.9, 123.5]}], "end": [{"atom": "H243", "bonds_angstrom": {"O188": 1.001}}, {"atom": "As101", "bonds_angstrom": {"Al144": 2.443, "Ga93": 2.454, "Ga94": 2.526}, "bond_angles_degrees": [96.8, 102.7, 110.7]}, {"atom": "O188", "bonds_angstrom": {"H243": 1.001, "Al134": 1.788, "Al242": 1.813}, "bond_angles_degrees": [107.2, 109.9, 131.8]}]}, "near_atoms_in_HSE06_angstrom": {"start": {"H243": [0.35, 1.08, -0.92], "O188": [-0.28, -0.75, 1.44], "As101": [1.45, -0.01, -1.1], "Al134": [-1.14, 0.75, 1.93], "Al242": [-1.35, -2.11, 0.85], "O112": [-0.1, 2.21, 1.77], "Al144": [1.69, -0.91, 1.63], "Ga93": [0.08, -1.23, -2.74], "Al234": [1.67, 2.03, 2.16], "O237": [2.68, 0.57, 1.91], "As100": [-1.9, -2.16, -1.5], "O183": [-2.86, 0.95, 1.62], "O201": [-1.18, 0.66, 3.7], "O189": [-0.53, -3.65, 1.36], "O186": [2.82, -2.24, 1.47], "O155": [-3.02, -2.07, 1.52], "As98": [-1.89, 3.32, -1.22], "Ga94": [2.95, 1.4, -2.56], "O170": [1.62, -1.45, 3.46], "Al127": [-4.1, -0.47, 1.76], "As104": [3.97, -2.19, -1.5], "Al114": [-2.18, -0.64, 4.37], "O228": [-1.44, -2.13, 4.3]}, "top, those over 0.1 Å from the start": {"H243": [0.0, 0.0, 0.0], "O188": [-0.63, -0.6, 1.05], "As101": [1.14, 0.2, -1.24], "Al242": [-1.42, -2.14, 0.75], "Al144": [2.67, -0.83, 0.32], "Ga93": [-0.05, -1.24, -2.82], "Al234": [1.71, 1.83, 2.05], "O237": [2.92, 0.5, 1.57], "As100": [-1.99, -2.18, -1.59], "O186": [3.01, -2.19, 1.4], "As98": [-1.97, 3.4, -1.23], "Ga94": [2.83, 1.6, -2.64], "O170": [1.69, -1.5, 3.65], "As104": [4.14, -2.23, -1.4]}, "end, those over 0.1 Å from the start": {"H243": [-0.07, -0.41, 0.38], "O188": [-0.66, -0.69, 1.13], "As101": [1.12, 0.43, -1.19], "Al134": [-1.24, 0.8, 1.94], "Al242": [-1.51, -2.24, 0.71], "Al144": [2.66, -0.78, 0.27], "Ga93": [0.03, -1.11, -2.76], "Al234": [1.71, 1.81, 2.02], "O237": [2.93, 0.51, 1.57], "As100": [-1.95, -2.14, -1.63], "O189": [-0.6, -3.69, 1.3], "O186": [2.97, -2.16, 1.36], "Ga94": [2.87, 1.55, -2.62], "O170": [1.67, -1.5, 3.64], "As104": [4.14, -2.19, -1.4]}}, "run_times": ["r²SCAN relaxation in our DFT code (242 atoms): 146 s on 16 vCPUs (AMD EPYC).", "r²SCAN single point with a search for lower states in our DFT code, 4 runs (242 atoms): 100 to 231 s each on 32 vCPUs (AMD EPYC, Intel Xeon).", "sketches of the reaction's routes from a model of springs: 3 s on 2 vCPUs (Intel Xeon).", "searches for saddles and their ends with a learned potential, and not DFT (242 atoms): 17 s on one shared H100.", "r²SCAN single point in our DFT code, 2 runs (242 atoms): 65 to 100 s each on 16 vCPUs (AMD EPYC).", "r²SCAN relaxation of a reaction's end in our DFT code, 2 runs (242 atoms): 182 to 198 s each on 16 vCPUs (AMD EPYC).", "r²SCAN elastic band in our DFT code (242 atoms): 683 s on 32 vCPUs (AMD EPYC).", "HSE06 relaxation in our DFT code (242 atoms): 32 s on one H200.", "HSE06 single point with a search for lower states in our DFT code (242 atoms): 48 s on one H200.", "HSE06 relaxation of a reaction's end in our DFT code, 2 runs (242 atoms): 168 to 465 s each on 32 vCPUs (AMD EPYC, AMD EPYC 9755).", "HSE06 elastic band in our DFT code (242 atoms): 117 s on one H100.", "HSE06 single point with a search for lower states in our DFT code, 3 runs (242 atoms): 47 to 49 s each on one H100.", "HISS single point with a search for lower states in our DFT code, 3 runs (242 atoms): 62 to 63 s each on one H100.", "HISS single point with a search for lower states in our DFT code (242 atoms): 74 s on one H200.", "RPBE single point with a search for lower states in our DFT code, 4 runs (242 atoms): 87 to 111 s each on 32 vCPUs (AMD EPYC).", "r²SCAN displacements of hydrogen in our DFT code, 3 runs (242 atoms): 303 to 768 s each on 16 vCPUs (AMD EPYC, Intel Xeon)."]}